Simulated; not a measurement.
{"formula": "La3AuC", "space_group": "P2_1/m", "property": "Mössbauer parameters", "of": {"nucleus": "197Au"}, "method": {"name": "r²SCAN", "program": "dft", "known_error": "Those of linear gold(I) were 11 to 38% too small, and those of square-planar gold(III) up to 1.9 mm/s off, most of all where the measured one is near zero."}, "notes": ["Spin–orbit coupling is left out, which can move the gradients at and beside Au. In our tests it moved some heavy elements' by next to nothing, and Bi's in Bi₂Se₃ by over half.", "The line was fitted to shifts from −1.47 to +2.45 mm/s, so one outside that range may be further off."], "caution": "The crystal's structure or ground state is in some doubt; see the notes after the results.", "structure": {"cell": {"a": 7.508, "b": 3.871, "c": 9.906, "beta": 106.87}, "sites": [["La", "2e", 0.0852, 0.25, 0.3743], ["La", "2e", 0.2195, 0.25, 0.9176], ["La", "2e", 0.5829, 0.25, 0.3208], ["Au", "2e", 0.7519, 0.25, 0.8317], ["C", "2e", 0.1684, 0.25, 0.652]], "relaxed_in": "r²SCAN", "starting_structure": "a calculated one from the Alexandria database"}, "values": {"sites": {"Au": {"isomer_shift_mm_per_s": null, "quadrupole_splitting_mm_per_s": -2.52, "Vzz_1e21_V_per_m2": -22.7, "asymmetry": 0.54, "Vzz_axis": "at 66° to its shortest bond (to La)"}}}, "ground_state": {"method": "r²SCAN", "program": "dft", "energy_above_hull_meV_per_atom": 53, "magnetic_order": "none"}, "notes_on_the_results": {"notes": ["The parameters are for atoms at rest. Velocities are for the γ ray of 77.3 keV. The splitting has the sign of eQVzz, for the ground level's tabulated quadrupole moment Q of +547 mb (Stone, IAEA, INDC(NDS)-0833, 2021).", "At Au the isomer shift comes out as +8.04 mm/s.", "By Löwdin's projections in the DFT code, Au's d orbitals hold 9.61 electrons, and dxy + dx²−y² − (dxz + dyz)/2 − dz² is 0.00, with z along the axis of Vzz. These counts move charge from anions to cations, so they compare only between sites with like neighbours, and to about 0.03 electron. A positive imbalance makes Vzz more positive, but uneven p orbitals, which aren't counted, often outweigh it.", "The isomer shift is against a source in Pt, from the density at the nucleus by a straight line that is fitted to the measured shifts of 12 sites. It misses those by nearly a fifth of their range, so the shift isn't given as a value.", "The remaining notes are on the crystal's structure and ground state.", "Started from a learned potential's guess instead, DFT relaxes the crystal into another form, with space group P2_1/m and 27.53 Å³ per atom, which is 8 meV per atom lower, and which the energy above the hull doesn't count."]}, "run_times": {"this_property": ["r²SCAN single point with electric field gradients (10 atoms, 1,440 k-points): 2.1 min on 16 vCPUs (Intel Xeon).", "r²SCAN single point with electric field gradients on a coarser k-mesh as a check (10 atoms, 700 k-points): 3.4 min on 4 vCPUs (Intel Xeon).", "r²SCAN single point (10 atoms, 330 k-points): 23 s on 16 vCPUs (Intel Xeon).", "Together these used 53 vCPU-minutes."]}}